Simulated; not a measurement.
{"material": "amorphous SiO₂/largely crystalline HfO₂ with an oxide layer of 75% Al and 25% Te", "family": "dipole layers between amorphous silica and largely crystalline hafnia", "design": {"dopant": "Al", "codopant": "Te", "share": 25}, "added_cations_1e14_per_cm2": {"Al": 5.44, "Te": 1.81}, "method": "Learned potentials made this structure. NEP89 quenched the two films, and PET-MAD relaxed them, and then, with every mass set to 25 u, melted the middle of the stack at 5000 K, held it at 3200 K for 4.5 ps, cooled it to 1400 K in 9 ps and then to 100 K, and relaxed it. r²SCAN at 500 eV (PAW, Γ point, dipole correction) then relaxed it for up to 12 steps, towards 0.12 eV/Å. Atoms tagged 0 stayed where the potentials put them, and those tagged 2 moved as one body. The undoped stacks' and crystalline oxides' values were calculated beforehand in the DFT code, with the same PAW files. A threshold shift is the vacuum step of a blank, which is the same stack with a layer of HfO₂, less this stack's.", "check_against_measurements": "This method missed its check: for six elements, differences between mean shifts were 0.32 V off, where 0.25 was allowed and predicting no change gives 0.44. That supports a large change's direction, and not its size. The other quantities are unchecked. Measured with Al alone, in other stacks: +40 mV for each 10¹⁴/cm² (Suarez-Segovia et al., IEEE Electron Device Letters), and +0.12 V for 0.56 nm of its oxide (Zheng et al., IEEE Transactions on Electron Devices, 2022). No measured shift was compared for Te.", "limits": "There is no silicon channel, gate metal or fixed charge, and the layer was put at the interface by hand. The potentials have no explicit long-range electrostatics. PET-MAD's energies favour large dipoles more than r²SCAN's do, so it probably exaggerates differences between layers. The slab's free faces can set its gap. The melt's height is fixed by an assumed volume for each oxide, which the added thickness mostly repeats.", "note": "This is one small glass. Its step scatters from glass to glass by 0.6 to 1.2 V, depending on the layer, so only the mean of many is a prediction. A state's shares are as the DFT code divides it among the atoms, and another division would give other shares.", "zero_of_the_shifts": "The blank only adds HfO₂ to HfO₂, which should shift nothing, yet its vacuum step lies 0.26 ± 0.05 V from that of the stack with no layer, for an unknown cause. So the zero of these shifts is unsure by about that much, and those from the blank were mostly more negative than the measured ones. This layer's mean shift is negative from the blank and positive from the stack with no layer, so the calculation doesn't show which way it moves a threshold.", "threshold_shift_of_all_cells_V": {"mean": -0.056, "standard_error": 0.079, "cells": 127, "mean_from_the_stack_with_no_layer": 0.21}, "r2SCAN": {"vacuum_step_hafnia_less_silica_eV": -2.118, "slab_gap_eV": 3.039, "highest_filled_state_shares": {"Si": 0.02, "O": 0.95, "Hf": 0.01, "Al": 0.01, "Te": 0.0}, "lowest_empty_state_shares": {"Si": 0.06, "O": 0.44, "Hf": 0.0, "Al": 0.01, "Te": 0.49}, "threshold_shift_V": -0.187, "largest_force_left_eV_per_angstrom": 0.109, "dopants": {"Al": {"effective_coordination_number": 4.4, "oxygen_bond_angstrom": 1.829, "share_of_its_oxygens_on_Si": 0.5, "share_of_its_oxygens_on_Hf": 0.41}, "Te": {"effective_coordination_number": 3.03, "oxygen_bond_angstrom": 1.923, "share_of_its_oxygens_on_Si": 0.57, "share_of_its_oxygens_on_Hf": 0.14}}, "Si_O_Si_bridges": 40, "oxygens_on_one_Si": 16, "O_O_bonds": 0}, "structure_from_the_learned_potentials": {"cell_angstrom": [10.5, 10.5, 29.0], "elements": "Si O Si Si Si O O Si O O Si O O O O O Si O Si O O O O Si O Si Si O O O O Si O O O Si Si Si O O O Si Si Si Si O Si O O O O O O Si O O Si O O O O O O O O O Si O O Si O O Hf Hf O O O O Hf O Hf O O O O O O O Hf O O O O Hf Hf O O O Hf Hf O O Hf Hf O O O Hf O O O O O O O Hf Hf O Hf O O O O O O O O Hf O Hf O Hf Hf O O Hf O Hf O Hf O Hf Hf O Al O Al O O O O Al Al O Al O O Al Te O O O O O Te", "tags": "000101000001100001110101011000110100001110110110101011000011010011101011212221211122111211212222122122212211221122212211112211121211211221221111111111111111111111111", "positions_angstrom": [[4.517, 4.554, 6.301], [3.075, 4.313, 6.995], [4.161, 9.939, 6.318], [8.674, 7.418, 11.269], [8.043, 7.101, 6.384], [2.038, 9.633, 11.424], [4.951, 3.144, 5.645], [3.866, 0.668, 8.799], [1.1, 3.578, 8.661], [8.564, 9.489, 8.75], [5.426, 1.963, 6.662], [7.205, 0.33, 10.815], [9.87, 4.889, 13.001], [9.339, 2.092, 8.389], [1.422, 2.11, 6.554], [8.844, 5.83, 5.788], [1.598, 0.598, 7.135], [5.309, 5.743, 12.46], [2.436, 8.796, 12.717], [7.365, 7.969, 10.402], [9.036, 8.365, 6.446], [6.47, 3.636, 11.136], [6.899, 2.22, 7.227], [8.848, 5.904, 13.733], [2.257, 0.732, 8.613], [5.314, 4.867, 11.073], [8.038, 9.503, 10.286], [7.51, 6.721, 7.882], [4.508, 1.939, 8.016], [8.569, 0.456, 6.493], [2.291, 2.089, 11.909], [9.81, 10.31, 15.841], [5.689, 4.797, 7.408], [3.769, 6.115, 14.817], [2.621, 10.382, 6.099], [6.006, 6.187, 8.18], [9.541, 4.578, 6.503], [8.461, 1.982, 7.008], [2.968, 3.846, 13.717], [3.884, 4.114, 11.092], [9.237, 8.985, 11.348], [9.264, 9.726, 7.282], [2.652, 3.634, 12.056], [6.79, 4.599, 15.692], [1.624, 3.633, 7.108], [1.309, 6.339, 15.555], [0.55, 7.607, 14.977], [5.227, 0.574, 5.847], [5.674, 5.777, 9.761], [0.638, 4.596, 6.244], [1.481, 4.691, 11.628], [5.017, 7.252, 7.46], [1.254, 8.381, 13.748], [4.488, 6.745, 13.456], [9.304, 4.631, 8.137], [4.519, 5.859, 5.31], [5.155, 7.275, 5.833], [0.322, 10.137, 7.327], [8.026, 6.706, 12.573], [3.358, 7.462, 12.529], [6.736, 7.377, 5.449], [3.976, 6.13, 17.758], [4.384, 8.617, 5.412], [4.37, 9.854, 7.958], [0.177, 8.834, 16.068], [9.779, 3.706, 10.591], [10.399, 4.935, 11.479], [8.979, 3.137, 5.986], [6.066, 5.925, 16.201], [10.008, 3.449, 9.022], [3.709, 1.341, 15.247], [9.864, 6.36, 10.826], [3.721, 2.954, 22.17], [2.192, 6.691, 19.552], [8.964, 1.543, 21.684], [3.723, 1.581, 23.644], [1.974, 4.071, 21.867], [5.458, 0.095, 17.904], [0.222, 2.957, 22.165], [7.956, 5.009, 14.642], [5.485, 1.396, 19.496], [4.216, 0.612, 10.345], [5.469, 1.543, 21.684], [3.719, 6.841, 23.615], [3.734, 0.207, 19.739], [0.228, 7.629, 19.947], [3.443, 3.752, 16.213], [1.976, 9.328, 21.856], [5.327, 6.67, 19.489], [3.831, 5.375, 20.043], [7.221, 4.402, 23.688], [9.445, 5.137, 18.637], [3.718, 4.399, 23.69], [0.224, 8.211, 22.136], [5.469, 5.549, 23.253], [8.97, 4.068, 21.873], [6.011, 10.475, 14.456], [3.727, 9.637, 23.674], [8.974, 0.287, 23.261], [0.189, 9.003, 18.297], [5.469, 4.069, 21.878], [0.223, 4.402, 23.682], [7.224, 8.208, 22.14], [1.99, 1.823, 16.236], [0.22, 6.841, 23.608], [5.467, 6.796, 21.662], [3.617, 2.688, 20.037], [8.717, 6.621, 19.598], [5.478, 9.326, 21.859], [1.974, 6.801, 21.657], [5.402, 3.117, 18.352], [4.96, 1.77, 12.636], [7.218, 1.583, 23.645], [0.226, 9.639, 23.674], [0.223, 1.582, 23.635], [9.088, 1.358, 19.524], [3.725, 8.209, 22.137], [7.218, 6.842, 23.616], [3.572, 4.125, 18.397], [3.773, 8.055, 19.97], [8.906, 8.006, 18.197], [9.384, 2.338, 17.896], [8.965, 6.798, 21.658], [7.228, 9.638, 23.679], [6.94, 5.447, 19.349], [2.004, 2.657, 18.091], [0.243, 0.026, 19.629], [1.973, 5.549, 23.246], [9.209, 10.336, 17.376], [7.219, 2.955, 22.171], [0.27, 2.671, 20.041], [7.151, 9.229, 18.084], [8.971, 5.549, 23.248], [1.992, 8.133, 18.129], [7.074, 7.975, 19.964], [5.476, 0.287, 23.263], [1.977, 1.545, 21.682], [0.153, 3.82, 17.883], [8.974, 9.326, 21.856], [1.977, 0.287, 23.26], [7.371, 2.725, 19.937], [1.996, 1.301, 19.609], [3.747, 9.366, 18.14], [7.22, 8.699, 16.136], [4.728, 7.053, 16.239], [5.426, 7.812, 14.248], [2.332, 4.909, 15.264], [3.413, 10.003, 13.343], [0.438, 0.897, 15.522], [2.143, 0.224, 17.661], [9.568, 7.126, 14.517], [4.32, 10.148, 14.855], [7.056, 3.86, 18.563], [1.653, 5.051, 18.628], [4.294, 2.996, 14.756], [7.373, 0.219, 19.495], [5.469, 8.031, 17.941], [3.112, 0.561, 11.695], [6.69, 1.941, 12.075], [8.756, 10.315, 14.649], [7.544, 3.911, 16.926], [3.936, 8.903, 16.094], [0.97, 3.695, 15.978], [5.898, 3.543, 14.816], [7.226, 9.049, 14.315]]}, "structure_after_r2SCAN": {"cell_angstrom": [10.5, 10.5, 29.0], "elements": "Si O Si Si Si O O Si O O Si O O O O O Si O Si O O O O Si O Si Si O O O O Si O O O Si Si Si O O O Si Si Si Si O Si O O O O O O Si O O Si O O O O O O O O O Si O O Si O O Hf Hf O O O O Hf O Hf O O O O O O O Hf O O O O Hf Hf O O O Hf Hf O O Hf Hf O O O Hf O O O O O O O Hf Hf O Hf O O O O O O O O Hf O Hf O Hf Hf O O Hf O Hf O Hf O Hf Hf O Al O Al O O O O Al Al O Al O O Al Te O O O O O Te", "tags": "000101000001100001110101011000110100001110110110101011000011010011101011212221211122111211212222122122212211221122212211112211121211211221221111111111111111111111111", "positions_angstrom": [[4.517, 4.554, 6.301], [3.075, 4.313, 6.995], [4.161, 9.939, 6.318], [8.851, 7.419, 11.129], [8.043, 7.101, 6.384], [2.092, 9.517, 11.185], [4.951, 3.144, 5.645], [3.866, 0.668, 8.799], [1.1, 3.578, 8.661], [8.564, 9.489, 8.75], [5.426, 1.963, 6.662], [7.31, 0.333, 10.904], [10.344, 5.068, 12.879], [9.339, 2.092, 8.389], [1.422, 2.11, 6.554], [8.844, 5.83, 5.788], [1.598, 0.598, 7.135], [5.491, 5.57, 12.344], [2.608, 8.682, 12.434], [7.452, 7.986, 10.425], [9.036, 8.365, 6.446], [6.656, 3.518, 11.039], [6.899, 2.22, 7.227], [9.135, 5.876, 13.574], [2.257, 0.732, 8.613], [5.487, 4.726, 10.951], [8.11, 9.525, 10.303], [7.51, 6.721, 7.882], [4.508, 1.939, 8.016], [8.569, 0.456, 6.493], [2.306, 2.079, 11.724], [10.089, 10.329, 15.442], [5.689, 4.797, 7.408], [3.983, 6.14, 14.566], [2.621, 10.382, 6.099], [6.006, 6.187, 8.18], [9.541, 4.578, 6.503], [8.461, 1.982, 7.008], [3.149, 3.867, 13.418], [4.071, 3.969, 10.856], [9.391, 8.987, 11.254], [9.264, 9.726, 7.282], [2.788, 3.602, 11.791], [7.096, 4.477, 15.374], [1.624, 3.633, 7.108], [1.548, 6.306, 15.357], [0.771, 7.539, 14.738], [5.227, 0.574, 5.847], [5.799, 5.756, 9.742], [0.638, 4.596, 6.244], [1.709, 4.716, 11.268], [5.017, 7.252, 7.46], [1.428, 8.135, 13.393], [4.732, 6.704, 13.215], [9.304, 4.631, 8.137], [4.519, 5.859, 5.31], [5.155, 7.275, 5.833], [0.322, 10.137, 7.327], [8.28, 6.642, 12.43], [3.675, 7.466, 12.241], [6.736, 7.377, 5.449], [4.305, 6.167, 17.412], [4.384, 8.617, 5.412], [4.37, 9.854, 7.958], [0.502, 8.88, 15.702], [9.84, 3.747, 10.594], [10.63, 5.007, 11.293], [8.979, 3.137, 5.986], [6.371, 5.814, 15.858], [10.008, 3.449, 9.022], [3.946, 1.315, 14.965], [10.045, 6.401, 10.617], [4.067, 3.003, 21.771], [2.538, 6.718, 19.153], [9.31, 1.592, 21.286], [4.069, 1.631, 23.246], [2.32, 4.121, 21.469], [5.786, 0.125, 17.52], [0.568, 3.006, 21.767], [8.257, 4.806, 14.293], [5.807, 1.43, 19.097], [4.266, 0.616, 10.331], [5.816, 1.592, 21.285], [4.065, 6.891, 23.217], [4.052, 0.256, 19.323], [0.569, 7.675, 19.547], [3.755, 3.741, 15.847], [2.322, 9.378, 21.457], [5.657, 6.706, 19.102], [4.171, 5.412, 19.67], [7.568, 4.451, 23.29], [9.739, 5.149, 18.286], [4.064, 4.449, 23.292], [0.571, 8.261, 21.738], [5.816, 5.599, 22.855], [9.316, 4.118, 21.475], [6.222, 10.451, 13.971], [4.074, 9.687, 23.276], [9.321, 0.336, 22.863], [0.548, 9.071, 17.912], [5.816, 4.119, 21.48], [0.57, 4.451, 23.284], [7.57, 8.258, 21.742], [2.23, 1.834, 15.877], [0.567, 6.891, 23.209], [5.813, 6.846, 21.263], [3.949, 2.724, 19.65], [9.063, 6.686, 19.197], [5.825, 9.376, 21.46], [2.32, 6.851, 21.259], [5.744, 3.169, 17.995], [5.047, 1.981, 12.658], [7.565, 1.633, 23.247], [0.572, 9.688, 23.276], [0.57, 1.632, 23.237], [9.423, 1.401, 19.136], [4.072, 8.258, 21.739], [7.565, 6.891, 23.218], [3.901, 4.138, 18.008], [4.119, 8.106, 19.57], [9.255, 8.045, 17.788], [9.839, 2.297, 17.485], [9.312, 6.847, 21.26], [7.574, 9.688, 23.281], [7.276, 5.508, 18.963], [2.346, 2.674, 17.725], [0.542, 0.062, 19.285], [2.319, 5.599, 22.848], [9.494, 10.356, 16.978], [7.565, 3.005, 21.773], [0.606, 2.734, 19.653], [7.493, 9.275, 17.708], [9.317, 5.599, 22.85], [2.326, 8.159, 17.742], [7.414, 8.036, 19.563], [5.823, 0.337, 22.864], [2.324, 1.594, 21.284], [0.483, 3.865, 17.545], [9.32, 9.376, 21.458], [2.323, 0.337, 22.862], [7.736, 2.78, 19.554], [2.306, 1.332, 19.228], [4.066, 9.39, 17.749], [7.473, 8.758, 15.754], [5.093, 7.04, 15.893], [5.731, 7.718, 14.015], [2.598, 4.9, 14.966], [3.479, 9.972, 13.084], [0.718, 0.899, 15.083], [2.349, 0.214, 17.316], [9.723, 7.09, 14.469], [4.535, 10.174, 14.496], [7.387, 3.916, 18.219], [1.996, 5.079, 18.251], [4.558, 2.922, 14.31], [7.701, 0.28, 19.095], [5.807, 8.045, 17.526], [3.014, 0.505, 11.518], [6.832, 1.963, 12.182], [9.008, 10.308, 14.265], [7.896, 3.823, 16.598], [4.228, 8.946, 15.736], [1.258, 3.697, 15.638], [6.198, 3.407, 14.528], [7.488, 9.047, 13.941]]}, "run_times": ["melt and quench of 2 cells with the learned potential PET-MAD, 64 runs (165 atoms): 1,908 to 4,987 s each on 4 vCPUs (AMD EPYC, Intel Xeon).", "r²SCAN relaxation, 128 runs (165 atoms): 108 to 736 s each on 16 vCPUs (AMD EPYC, Intel Xeon).", "HSE06 single point, 4 runs (165 atoms): 373 to 729 s each on 16 vCPUs (AMD EPYC, Intel Xeon)."]}